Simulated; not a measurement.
{"formula": "Sr5Sn2P6", "space_group": "Pbam", "property": "Mössbauer parameters", "of": {"nucleus": "119Sn"}, "method": {"name": "r²SCAN+rVV10", "program": "dft", "known_error": "In our tests its isomer shifts missed 27 measured ones by 0.12 mm/s on average, and its splittings were typically a quarter off, and too large for tin(II)."}, "notes": ["The parameters are for atoms at rest. Velocities are for the γ ray of 23.87 keV. The splitting has the sign of eQVzz, for the excited level's tabulated quadrupole moment Q of −132 mb (Stone, IAEA, INDC(NDS)-0833, 2021).", "The isomer shift is against CaSnO₃ or SnO₂, from the density at the nucleus by a straight line that is fitted to the measured shifts of 27 sites. How well it ranks similar crystals hasn't been tested.", "Spin–orbit coupling is left out, which can move the gradients at and beside Sn. In our tests it moved some heavy elements' by next to nothing, and Bi's in Bi₂Se₃ by over half.", "The remaining notes are on the crystal's structure and ground state.", "A crystal with this formula and space group has been made, but this one began from another, predicted structure, and needn't have the same arrangement of atoms."], "caution": "The crystal's structure or ground state is in some doubt; see the notes after the results.", "values": {"sites": {"Sn": {"isomer_shift_mm_per_s": 1.58, "quadrupole_splitting_mm_per_s": 0.62, "Vzz_1e21_V_per_m2": -7.36, "asymmetry": 0.23, "Vzz_axis": "at 18° to its shortest bond (to P)"}}}, "structure": {"cell": {"a": 11.664, "b": 14.408, "c": 4.137}, "sites": [["Sr", "2a", 0, 0, 0], ["Sr", "4g", 0.0741, 0.2476, 0], ["Sr", "4g", 0.1595, 0.5064, 0], ["Sn", "4h", 0.1755, 0.7183, 0.5], ["P", "4g", 0.1793, 0.8285, 0], ["P", "4h", 0.0064, 0.613, 0.5], ["P", "4h", 0.1602, 0.0997, 0.5]], "relaxed_in": "r²SCAN+rVV10", "starting_structure": "a calculated one from the Alexandria database"}, "ground_state": {"method": "r²SCAN+rVV10", "program": "dft", "energy_above_hull_meV_per_atom": 13, "magnetic_order": "none"}, "notes_on_the_results": {"notes": ["By Löwdin's projections, Sn's valence shell holds 1.18 s and 2.26 p electrons, of which the p orbital along the axis of Vzz holds 0.78 electrons, and the two across it 0.74 each on average. These counts move charge from anions to cations, so they compare only between sites with like neighbours, and to about 0.03 electron. In our tests an imbalance of under 0.2 electron followed the gradient poorly. In a few test crystals an s electron was worth about +3.6 mm/s of shift, and a p electron −0.4.", "The remaining notes are on the crystal's structure and ground state.", "The crystal lies 13 meV per atom above another structure of this formula, one from the Materials Project in space group Pbam too but with its atoms arranged differently.", "In r²SCAN+rVV10, a gap as narrow as this crystal's is often half the real one, or less."]}, "run_times": {"this_property": ["r²SCAN+rVV10 single point with electric field gradients (26 atoms, 56 k-points): 15 s on 16 vCPUs (AMD EPYC).", "r²SCAN+rVV10 single point (26 atoms, 56 k-points): 23 s on 16 vCPUs (AMD EPYC).", "Together these used 10 vCPU-minutes."]}}